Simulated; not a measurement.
{"material": "R-3c Ga₂O₃(0001) on Fm-3m Cu(111)", "what": "A dielectric film's permittivity, and the inverse capacitance of its ideal interface, calculated in r²SCAN+rVV10", "check_against_measurements": "The interface capacitance from this method failed its check against measurements, so it is only an ideal, abrupt interface's and shouldn't be taken for a real device's. On six measured capacitors it did worse than guessing, being about 60 m²/F too low for two of amorphous Al₂O₃, for which sapphire stood in, and from 7 too low to 9 too high for the others. The permittivities were far better than guessing, but also missed the bars that were set beforehand: the static one through a few crystals with soft modes, and the electronic one narrowly.", "cell": {"method": "Both lattices are from r²SCAN+rVV10 in VASP, and the electrode is strained to fit the film. This is the pair's smallest fit, whose faces needn't be those that would grow. The learned potential PET-MAD, with D3's dispersion, relaxed 32 placings and chose the endings and how the two lie. r²SCAN+rVV10 in our DFT code then relaxed the stack to 0.01 eV/Å, within any symmetry that it nearly had, and with the electrode's last 3 Å held where that potential left it. The DFT runs have no spin. It wasn't searched for unstable modes, and nothing tests whether the two would react.", "film": {"bulk_lattice_lengths_A": [4.985, 4.985, 13.421], "atoms": 50, "thickness_between_outer_atoms_A": 20.7, "plane_at_the_interface_before_relaxing": "1 Ga"}, "electrode": {"bulk_lattice_lengths_A": [3.569, 3.569, 3.569], "atoms": 20, "thickness_between_outer_atoms_A": 8.4, "plane_at_the_interface_before_relaxing": "4 Cu", "strain_in_the_plane": "−1.2% and −1.2%"}, "shortest_distance_across": "2.29 Å, from the electrode's Cu to the film's Ga"}, "definitions": "The permittivity is along the film's normal. For a film of thickness t, 1/C per area is t/(ε ε₀) plus this one interface's inverse capacitance, and a capacitor's other interface adds its own. t counts from where the film would begin if all its atoms had the density of its middle, and each Å by which that plane is moved into the film adds 11.29/ε m²/F. A negative value only means that the film acts thinner than t. The added oxide thickness is the same quantity in Å of SiO₂. The electrode's imperfect screening is included. A small part of that, the Fermi level's rise within its bands, was worked out from its levels outside the program. Here t counts from 1.23 Å above the electrode's highest atom. Our DFT code's own output counts t from the input's dielectric_boundary, midway between the two sides, and lacks that small part, so it prints another value.", "with_relaxed_ions": {"method": "r²SCAN+rVV10, on 6×6 k-points with 0.15 eV of Gaussian smearing. A charged sheet over the film draws in 3×10¹² electrons per cm², and the values come from a straight line through the potential's change in the film. The ions relax in its field, at 0 K, with the film free along its normal and in shear but clamped in its plane. Constant forces cancel those that the first relaxation left.", "program": "Our DFT code (PAW, 500 eV)", "known_error": "The permittivity was a median of 4% from measurements at room temperature, on 39 crystals, but four of the five measured above 30 came out 18 to 110% too high. The inverse capacitance failed its check, and in trials on about 40 stacks a thicker film, a tighter relaxation or an electrode's finer k-mesh moved it by up to 0.8 m²/F, but for one that then fell into another structure.", "warnings": ["Some of these results are doubtful; see the notes after them."], "errors_from_the_lines_bend_and_any_leak_alone": {"permittivity": 0.4, "inverse_capacitance_m2_per_F": 0.2}, "static_permittivity": 17.8, "inverse_interface_capacitance_m2_per_F": -1.8, "added_oxide_thickness_A": -0.6, "notes_on_the_results": {"warnings": ["The gate stack's results may be inaccurate because the permittivity varies by 2.4% near the middle of the film. Use a thicker film of one material."]}}, "with_frozen_ions": {"method": "r²SCAN+rVV10, on 6×6 k-points with 0.15 eV of Gaussian smearing. A charged sheet over the film draws in 3×10¹² electrons per cm², and the values come from a straight line through the potential's change in the film. The ions are frozen.", "program": "Our DFT code (PAW, 500 eV)", "known_error": "The permittivity was 5% too high on average, against 36 measured crystals. This inverse capacitance wasn't compared with measurements. A k-mesh twice as fine moved it by up to 0.3 m²/F on ten electrodes. VASP repeated it within 0.5 on five of the six stacks that had a value in both codes.", "errors_from_the_lines_bend_and_any_leak_alone": {"permittivity": 0.02, "inverse_capacitance_m2_per_F": 0.2}, "electronic_permittivity": 3.95, "inverse_interface_capacitance_m2_per_F": -1.7, "added_oxide_thickness_A": -0.6}, "bulk_crystal": {"method": "The dielectric response of the film's bulk crystal in r²SCAN+rVV10, along the film's normal, at 0 K and in a fixed cell", "program": "our DFT code", "known_error": "Against measurements, the electronic value was 5% too high on average (41 crystals). The static one was a median of 5% off (43), but up to 60% too high where a mode is soft, and over three times too high in rutile.", "pressure_at_this_lattice_GPa": -1.2, "static_permittivity": 17.9, "electronic_permittivity": 3.95}, "structure": {"about": "As relaxed above. The first 50 atoms are the film's.", "cell_in_the_plane_A": [[4.985, 0.0], [-2.493, 4.318]], "symbols": "Ga O O O Ga Ga O O O Ga Ga O O O Ga Ga O O O Ga Ga O O O Ga Ga O O O Ga Ga O O O Ga Ga O O O Ga Ga O O O Ga Ga O O O Ga Cu Cu Cu Cu Cu Cu Cu Cu Cu Cu Cu Cu Cu Cu Cu Cu Cu Cu Cu Cu", "positions_A": "2.49 4.32 36.89; 1.77 0.06 36.80; 4.05 1.50 36.80; 1.66 2.75 36.80; 0.00 2.88 35.91; 2.49 1.44 35.56; 0.77 4.22 34.56; -1.54 2.87 34.56; 0.78 1.54 34.56; 4.99 0.00 33.69; 0.00 2.88 33.15; 1.73 3.01 32.31; -0.98 4.31 32.31; 4.24 1.32 32.31; 2.49 1.44 31.51; 2.49 4.32 30.89; 3.25 2.75 30.08; 0.98 1.44 30.08; 3.25 0.13 30.08; 0.00 2.88 29.27; 2.49 1.44 28.67; -0.75 1.57 27.85; 1.51 2.88 27.85; -0.76 4.19 27.85; 2.49 4.32 27.04; 0.00 2.88 26.44; 0.76 1.31 25.62; 0.98 4.32 25.62; 3.25 3.01 25.62; 2.49 1.44 24.80; 2.49 4.32 24.21; 1.74 0.13 23.39; 4.01 1.44 23.39; 1.74 2.75 23.39; 0.00 2.88 22.58; 2.49 1.44 21.97; 0.76 4.18 21.17; -1.51 2.88 21.17; 0.75 1.56 21.17; 0.00 0.00 20.36; 0.00 2.88 19.75; 1.73 2.98 18.92; 1.54 0.01 18.92; 4.21 1.33 18.92; 2.49 1.44 17.94; -2.49 4.32 17.61; 3.20 2.82 16.68; 0.94 1.36 16.68; 3.34 0.13 16.68; 0.00 2.88 16.23; 1.25 2.16 6.00; 0.00 2.88 8.05; 0.00 1.43 10.12; 1.29 2.14 12.12; 0.00 2.88 13.94; -1.24 2.16 6.00; 2.49 2.88 8.05; 2.49 1.44 10.06; 3.71 2.13 12.12; 2.54 2.87 14.36; 0.00 4.32 6.00; 1.25 0.72 8.05; -1.25 3.60 10.12; 2.49 0.04 12.12; 1.23 0.76 14.36; -2.49 4.32 6.00; 3.74 0.72 8.05; 1.25 3.60 10.12; -2.49 4.32 12.28; 3.71 0.68 14.36"}, "run_times": ["structure search with the learned potential PET-MAD and D3 (70 atoms): 213 s on 16 vCPUs (Intel Xeon).", "r²SCAN+rVV10 relaxation of the stack in our DFT code (70 atoms): 117 s on 16 vCPUs (AMD EPYC).", "r²SCAN+rVV10 gating of the stack with frozen ions in our DFT code (70 atoms): 183 s on 16 vCPUs (AMD EPYC).", "r²SCAN+rVV10 gating of the stack with relaxed ions in our DFT code (70 atoms): 543 s on 16 vCPUs (AMD EPYC).", "r²SCAN+rVV10 dielectric response of the bulk crystal in our DFT code (10 atoms): 63 s on 16 vCPUs (AMD EPYC)."]}